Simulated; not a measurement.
{"formula": "Ni12ZnIn3", "space_group": "P4/mmm", "property": "relaxed structure and formation energy", "method": {"name": "r²SCAN", "program": "dft", "known_error": "On magnetic metals in our tests, it missed measured formation enthalpies by 0.08 eV per atom and volumes by 2% on average. Its competing phases and elements may have used any of our builds. Put on one zero, their energies agreed within 0.13 meV per atom in nine of ten, but about one magnetic run in fifty ended in another state."}, "notes": ["The hull is built from a list of measured and predicted phases of these elements, in the same method. Most of those were relaxed by a learned potential and then loosely by DFT, which in a few left the potential's cell as it was.", "In our tests the cohesive energies of 22 transition metals missed by 0.4 eV per atom on average, and a compound carries its elements' errors in proportion.", "The states at the Fermi level are averaged over about 0.1 eV.", "A label such as Ni1 counts that element's sites, in the structure's order.", "The formation energy is relative to ferromagnetic fcc Ni, hcp Zn and tetragonal In.", "Our list of phases has no other structure of this formula, so none was compared.", "r²SCAN can give a metal moments that are too large, or that the real one lacks, and can choose the wrong order."], "structure": {"cell": {"a": 3.672, "c": 14.534}, "sites": [["Ni", "1a", 0, 0, 0], ["Ni", "1b", 0, 0, 0.5], ["Ni", "2g", 0, 0, 0.2446], ["Ni", "4i", 0, 0.5, 0.114], ["Ni", "4i", 0, 0.5, 0.3715], ["Zn", "1c", 0.5, 0.5, 0], ["In", "1d", 0.5, 0.5, 0.5], ["In", "2h", 0.5, 0.5, 0.2423]], "relaxed_in": "r²SCAN", "before_relaxation": {"source": "a guess, made by putting other elements into a known structure and scaling its cell", "space_group": "P4/mmm", "cell": {"a": 3.661, "c": 14.625}, "sites": [["Ni", "1a", 0, 0, 0], ["Ni", "1b", 0, 0, 0.5], ["Ni", "2g", 0, 0, 0.2501], ["Ni", "4i", 0, 0.5, 0.1253], ["Ni", "4i", 0, 0.5, 0.375], ["Zn", "1c", 0.5, 0.5, 0], ["In", "1d", 0.5, 0.5, 0.5], ["In", "2h", 0.5, 0.5, 0.2499]]}}, "values": {"formation_energy_eV_per_atom": -0.053, "energy_above_hull_meV_per_atom": 62, "cohesive_energy_eV_per_atom": 4.08, "band_gap_eV": 0.0, "states_at_fermi_level_per_eV_per_atom": 0.63, "unenhanced_sommerfeld_coefficient_mJ_per_K2_per_mol_of_atoms": 1.49, "density_g_per_cm3": 9.44, "volume_Å3_per_atom": 12.25, "magnetic_order": "ferromagnetic", "kind_of_order_is_decided_in_this_method": true, "net_moment_μB_per_formula_unit": 4.27, "dimensions_of_bonding": 3, "is_polar": false, "nearest_neighbours_Å": {"Ni–Ni": 2.47, "Ni–Zn": 2.47, "Ni–In": 2.6}, "neighbours": {"Ni1": "8 Ni at 2.47 Å and 4 Zn at 2.60 Å [cuboctahedron]", "Ni2 and Ni3": "4 In at 2.60 Å and 8 Ni at 2.60 to 2.64 Å [cuboctahedron]", "Ni4": "8 Ni (2 at 2.47, 4 at 2.60 and 2 at 2.64 Å), 2 Zn at 2.47 Å and 2 In at 2.62 Å [cuboctahedron]", "Ni5": "8 Ni (6 at 2.60 and 2 at 2.62 Å) and 4 In (2 at 2.62 and 2 at 2.63 Å) [cuboctahedron]", "Zn": "12 Ni (8 at 2.47 and 4 at 2.60 Å) [cuboctahedron]", "In1 and In2": "12 Ni at 2.60 to 2.63 Å [cuboctahedron]"}, "shortest_distances_of_other_pairs_Å": {"Zn–In": 3.52, "Zn–Zn": 3.67, "In–In": 3.67}, "lowest_mixture_of_other_formulas": [{"formula": "Ni", "share_of_atoms": 0.5}, {"formula": "NiIn", "space_group": "P6/mmm", "share_of_atoms": 0.375, "formation_energy_eV_per_atom": -0.222, "structure_is_from": "the Materials Project"}, {"formula": "NiZn", "space_group": "P4/mmm", "share_of_atoms": 0.125, "formation_energy_eV_per_atom": -0.254, "structure_is_from": "the Materials Project"}], "energy_above_that_mixture_meV_per_atom": 62}, "notes_on_the_results": {"notes": ["DFT reaches this structure both by itself and after a learned potential has taken the relaxation's first steps. No distortion of lower symmetry was looked for, except any that an order of spins or orbitals brings, so the crystal may be unstable against one."]}, "run_times": {"relaxation_and_ground_state": ["The learned potential PET-OMat, first guess at the structure, which DFT may not use (16 atoms): 6 s on 4 vCPUs (AMD EPYC).", "r²SCAN single point, 17 runs (16 atoms): from 13 s (256 k-points, light settings) to 35 s (256 k-points, spin-polarised, light settings) on 4 vCPUs (AMD EPYC), summing to 7.9 min.", "r²SCAN single point, 22 runs (spin-polarised): from 13 s (16 atoms, 256 k-points, light settings) to 5.2 min (32 atoms, 648 k-points) on 16 vCPUs, summing to 29 min.", "r²SCAN relaxation, 2 runs (16 atoms, spin-polarised, 5 steps): 10 s (72 k-points) and 14 s (196 k-points) on 16 vCPUs (Intel Xeon).", "r²SCAN single point, with its SCF unconverged (16 atoms, 256 k-points, spin-polarised, light settings): 8.4 min on 4 vCPUs (AMD EPYC).", "r²SCAN single point (16 atoms, 256 k-points, spin-polarised, light settings): 3.3 min on 16 vCPUs (Intel Xeon).", "r²SCAN single point with band energies (16 atoms, 1,296 k-points, bands at 130 k-points, spin-polarised): 72 s on 16 vCPUs (Intel Xeon).", "Together these used 10 vCPU-hours."]}}